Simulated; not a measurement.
{"formula": "HgSb4S8", "space_group": "C2/c", "property": "a calculation that gave no result", "of": "the gap in a hybrid that is tuned to an exact condition in this crystal", "method": {"name": "an optimally tuned hybrid, starting from the crystal as relaxed in r²SCAN+rVV10", "program": "Our DFT code and perhaps 0.2.0; Quantum ESPRESSO 7.5 and the patched development version 8.0dev_s227 for the tuning; Wannier90 4.0.3", "in_general": "It is a PBE-based variant of Wing et al.'s hybrid (arXiv:2012.03278). Exact exchange has a share 1/ε∞ at long range. At short range it is tuned until removing an electron from a valence Wannier function costs its level's depth. Elements beyond Ni bring spin–orbit coupling. On 16 simple solids' measured cells, ours missed measured gaps by 0.13 eV on average, 0.4 at worst, allowing for omitted zero-point motion. Quantum ESPRESSO gives the energies, Wannier90 the function, pydefect the images' term and our DFT code the bands. Our own scripts find the share and the function's level and spread, and take spin–orbit coupling and off-mesh edges from a simpler hybrid."}, "notes": ["Its times may leave out other runs that it had begun."], "structure": {"cell": {"a": 21.714, "b": 3.926, "c": 30.305, "beta": 104.1}, "sites": [["Hg", "4a", 0, 0, 0], ["Hg", "4e", 0, 0.5022, 0.25], ["Sb", "8f", 0.0745, 0.0202, 0.8693], ["Sb", "8f", 0.0746, 0.4828, 0.1193], ["Sb", "8f", 0.2142, 0.4727, 0.0423], ["Sb", "8f", 0.2142, 0.0449, 0.7921], ["S", "8f", 0.0387, 0.0023, 0.672], ["S", "8f", 0.0387, 0.4982, 0.4221], ["S", "8f", 0.0924, -0.0022, 0.5596], ["S", "8f", 0.0923, 0.4999, 0.3096], ["S", "8f", 0.1822, 0.4846, 0.2286], ["S", "8f", 0.1823, 0.0059, 0.9787], ["S", "8f", 0.2225, 0.0103, 0.6486], ["S", "8f", 0.2224, 0.4933, 0.8986]], "relaxed_in": "r²SCAN+rVV10", "starting_structure": "a measured one from the Crystallography Open Database"}, "notes_on_the_results": {"notes": ["The run of the tuned hybrid didn't finish."]}, "run_times": {"this_calculation": ["Our DFT code, r²SCAN DFPT permittivity and Born charges with their ground state (52 atoms, 27 k-points, further k-points of its own for the field's response): 14 min on 16 vCPUs (Intel Xeon).", "pydefect, image-charge correction: 2 s on 4 vCPUs (AMD EPYC).", "Our DFT code, PBE-based global hybrid single point with band energies, unfinished (52 atoms, 12 k-points, bands at 3 k-points): 20 h on 32 vCPUs (Intel Xeon)."]}}